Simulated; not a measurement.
{"formula": "CaCuSF", "space_group": "P4/nmm", "property": "Seebeck coefficient against doping and temperature", "of": {"carriers": "holes"}, "method": {"name": "Boltzmann equation at a constant relaxation time, on r²SCAN's bands with spin–orbit coupling", "program": "The DFT code and BoltzTraP2 26.3.1", "known_error": "In our only tests with gaps over 1 eV in r²SCAN, on three oxides and TiCoSb, whose gaps reach 2.2 eV, it fell short of all 14 measured coefficients, typically by a third. Our checks add no k-points between the lines that a note describes, so a value can occasionally be off by several times what they show, above all where many bands cross near an edge, as in a supercell."}, "notes": ["Each mass is that of one parabolic band with as many holes and the same conductivity or Seebeck coefficient.", "While one sign of carrier conducts, the coefficient depends on how the relaxation time changes with energy, and not on its length. The second set of values has scattering in proportion to the density of states, which in doped crystals missed measurements by more, nearly always falling short, and sometimes had the wrong sign.", "The highest power factor is sought among the dopings of 10¹⁷ to 10²¹ per cm³ that give the coefficient the carriers' own sign, and leave the Fermi level within 0.5 eV of the gap.", "Doping only moves the Fermi level in the static crystal's bands, which is crude at 10²¹ per cm³. Phonon drag and polarons are left out, and whether the crystal can be so doped or so heated isn't calculated.", "The remaining notes are on the crystal's structure and ground state.", "r²SCAN puts Cu's and Ag's filled d levels too high, so such a compound's gap is typically 0.6 to 1.1 eV too narrow, and can close."], "caution": "Some of these results are doubtful; see the notes after them.", "values": {"net_doping_per_cm3": [1e+18, 1e+19, 1e+20, 1e+21], "seebeck_coefficient_microvolt_per_K": {"300 K": [670, 472, 276, 91], "600 K": [735, 536, 338, 143], "900 K": [769, 570, 372, 175]}, "seebeck_coefficient_with_scattering_by_density_of_states_microvolt_per_K": {"300 K": [626, 429, 241, 79], "600 K": [709, 511, 314, 123], "900 K": [744, 545, 347, 150]}, "seebeck_coefficient_by_axis_microvolt_per_K": {"a": {"300 K": [670, 472, 276, 91], "600 K": [734, 536, 338, 142], "900 K": [768, 570, 371, 174]}, "c": {"300 K": [643, 446, 267, 165], "600 K": [810, 612, 417, 229], "900 K": [851, 653, 454, 252]}}, "conductivity_over_relaxation_time_1e18_per_ohm_m_s": {"300 K": [0.016, 0.16, 1.6, 16], "600 K": [0.015, 0.15, 1.5, 14], "900 K": [0.013, 0.13, 1.3, 12]}, "conductivity_over_relaxation_time_by_axis_1e18_per_ohm_m_s": {"a": {"300 K": [0.024, 0.24, 2.4, 23], "600 K": [0.022, 0.22, 2.2, 21], "900 K": [0.02, 0.2, 2.0, 19]}, "c": {"300 K": [0.00017, 0.0017, 0.015, 0.16], "600 K": [0.0002, 0.002, 0.02, 0.25], "900 K": [0.00026, 0.0026, 0.027, 0.3]}}, "fermi_level_below_the_valence_band_top_eV": {"300 K": [-0.13, -0.07, -0.01, 0.09], "600 K": [-0.32, -0.2, -0.08, 0.07], "900 K": [-0.53, -0.35, -0.17, 0.03]}, "conductivity_mass_in_electron_masses": {"300 K": [1.7, 1.7, 1.7, 1.8], "600 K": [1.9, 1.9, 1.9, 2.0], "900 K": [2.1, 2.1, 2.1, 2.3]}, "seebeck_mass_in_electron_masses": {"300 K": [3.9, 3.9, 3.9, 3.2], "600 K": [3.2, 3.2, 3.2, 2.8], "900 K": [2.8, 2.8, 2.8, 2.6]}, "highest_power_factor_over_relaxation_time_1e10_W_per_m_K2_s": {"300 K": 17, "600 K": 30, "900 K": 38}, "doping_at_that_power_factor_per_cm3": {"300 K": 4e+20, "600 K": 7e+20, "900 K": 9e+20}, "seebeck_coefficient_at_that_power_factor_microvolt_per_K": {"300 K": 163, "600 K": 178, "900 K": 181}, "gap_of_these_bands_eV": 2.07}, "structure": {"origin_choice": 2, "cell": {"a": 3.784, "c": 8.382}, "sites": [["Ca", "2c", 0.25, 0.25, 0.3402], ["Cu", "2a", 0.75, 0.25, 0], ["S", "2c", 0.25, 0.25, 0.8247], ["F", "2b", 0.75, 0.25, 0.5]], "relaxed_in": "r²SCAN", "starting_structure": "a calculated one, made by putting other elements into a structure from the Materials Project or the Crystallography Open Database and relaxing it with the learned potential PET-OMat"}, "ground_state": {"method": "r²SCAN", "program": "dft", "energy_above_hull_meV_per_atom": 3, "magnetic_order": "none"}, "notes_on_the_results": {"notes": ["The bands have a gap of 2.07 eV, against a gap of 2.09 eV without spin–orbit coupling.", "Within 0.3 eV of their top, the valence bands have maxima at Γ (one valley) and at Γ (one valley, 0.03 eV lower).", "The sums count the calculated bands' states within 1.2 eV of the band edges, with BoltzTraP2's limit on the Fermi function's argument (fd._FD_XMAX) set to 60. For the second set, our script finds the mean squared velocity at each energy in bins of 0.005 meV, on up to eight randomly shifted k-meshes.", "BoltzTraP2 interpolated the bands from 273 k-points that symmetry leaves distinct, and misses further points near the edges by about 1 meV. The crystal's lattice planes lie up to 8.4 Å apart, so each k-point near a band edge was put on a line of 12 across the zone, at right angles to those planes. As a check, the sums were repeated with lines of half as many, and with a Fourier series that is smoother from one line to the next, each time with other random shifts. That changes the given tables of Seebeck coefficients and conductivities by 2% or less, with a coefficient's size taken as at least 86 μV/K and at most 500.", "The values without an axis are for grains of all orientations side by side. It can conduct under 5% as well along c as it does at best, so the coefficient there is of little use."]}, "run_times": {"this_property": ["r²SCAN+SOC single point with band energies, 3 runs (8 atoms, 72 k-points): from 7 s (bands at 56 k-points) to 10 s (bands at 64 k-points) on 16 vCPUs (AMD EPYC), summing to 25 s.", "r²SCAN+SOC single point with band energies (8 atoms, 72 k-points, bands at 143 k-points): 2.0 min on 4 vCPUs (Intel Xeon).", "BoltzTraP2, band interpolation and Boltzmann transport, 3 runs (8 atoms, 7 bands): from 9 s (187 irreducible k-points) to 12 s (273 irreducible k-points) on 4 vCPUs (AMD EPYC), summing to 30 s.", "BoltzTraP2, band interpolation and search for valleys (8 atoms, 7 bands, 136 irreducible k-points): 2 s on 4 vCPUs (AMD EPYC).", "Together these used 17 vCPU-minutes."]}}